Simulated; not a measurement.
{"formula": "KTl2YBr6", "space_group": "R3", "property": "electric field gradients and quadrupole couplings", "method": {"name": "r²SCAN+rVV10", "program": "dft", "known_error": "In our tests on 74 crystals, 83 quadrupole couplings of various elements lay typically 10% from the measured ones, and within 25% four times in five, though small ones can be far off."}, "notes": ["The gradients are for atoms at rest. Vzz is the tensor's principal value of largest size. A coupling is the size of eQVzz/h, for the isotope's tabulated quadrupole moment Q (Stone, IAEA, INDC(NDS)-0833, 2021). A site's number counts its element's sites in the structure's order.", "Spin–orbit coupling is left out, which can move the gradients at and beside Tl. In our tests it moved some heavy elements' by next to nothing, and Bi's in Bi₂Se₃ by over half.", "We haven't compared a gradient at Tl1 and Tl2 with measurement, so the known error doesn't cover it.", "The remaining notes are on the crystal's structure and ground state.", "The gap of a halide in r²SCAN+rVV10 is typically 25 to 35% too narrow, by our tests.", "With spin–orbit coupling a gap in r²SCAN+rVV10 is usually too narrow, so it needn't be nearer the real one than the gap without."], "caution": "Some of these results are doubtful; see the notes after them.", "values": {"sites": {"K": {"Vzz_1e21_V_per_m2": 1.09, "asymmetry": 0.0, "isotope": "39K", "quadrupole_coupling_size_MHz": 1.6, "highest_NQR_line_MHz": 0.798}, "Tl1": {"Vzz_1e21_V_per_m2": 6.53, "asymmetry": 0.0}, "Tl2": {"Vzz_1e21_V_per_m2": 2.56, "asymmetry": 0.0}, "Y": {"Vzz_1e21_V_per_m2": 0.5, "asymmetry": 0.0}, "Br1": {"Vzz_1e21_V_per_m2": 5.69, "asymmetry": 0.97, "Vzz_axis": "at 16° to its shortest bond (to Y)", "isotope": "79Br", "quadrupole_coupling_size_MHz": 42.5, "highest_NQR_line_MHz": 24.3}, "Br2": {"Vzz_1e21_V_per_m2": 6.87, "asymmetry": 0.57, "Vzz_axis": "towards a neighbouring Y", "isotope": "79Br", "quadrupole_coupling_size_MHz": 51.3, "highest_NQR_line_MHz": 27.0}}}, "structure": {"cell": {"a": 8.13, "c": 19.047}, "sites": [["K", "3a", 0, 0, 0], ["Tl", "3a", 0, 0, 0.2184], ["Tl", "3a", 0, 0, 0.733], ["Y", "3a", 0, 0, 0.5101], ["Br", "9b", 0.0232, 0.7412, 0.601], ["Br", "9b", 0.077, 0.3517, 0.0994]], "relaxed_in": "r²SCAN+rVV10", "starting_structure": "a calculated one from the Alexandria database"}, "ground_state": {"method": "r²SCAN+rVV10", "program": "dft", "energy_above_hull_meV_per_atom": 46, "magnetic_order": "none"}, "notes_on_the_results": {"notes": ["By Löwdin's projections, Br1's p orbital along the axis of Vzz holds 1.79 electrons, and the two across it 1.84 each on average; Br2's p orbital along the axis of Vzz holds 1.79 electrons, and the two across it 1.84 each on average. These counts move charge from anions to cations, so they compare only between sites with like neighbours, and to about 0.03 electron. In our tests an imbalance of under 0.2 electron followed the gradient poorly.", "Where the asymmetry is near 1, Vzz's sign and axis say little."]}, "run_times": {"this_property": ["r²SCAN+rVV10 single point with electric field gradients (10 atoms, 5×5×5 k-mesh): 44 s on 4 vCPUs (Intel Xeon).", "r²SCAN+rVV10 single point (10 atoms, 5×5×5 k-mesh): 54 s on 4 vCPUs (Intel Xeon).", "Together these used 6.5 vCPU-minutes."]}}